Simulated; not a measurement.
{"formula": "Ru2HfSi", "space_group": "Fm-3m", "property": "self-trapping of a carrier as a small polaron", "of": {"carrier": "electron"}, "method": {"name": "r²SCAN supercell at one k-point, searched from several distortions in PBEsol, with the carrier's self-interaction avoided by taking its energy from an orbital of the distorted, neutral cell and its forces from a run with a twentieth of it", "program": "VASP 6.6.1, with our DFT code for the permittivities", "known_error": "In 34 cases in oxides and halides, of which only three were free holes, it agreed with measurement on whether a carrier traps itself."}, "notes": ["A starting distortion around a single atom was calculated for Ru, and for no other element.", "The values leave out spin–orbit coupling.", "The remaining notes are on the crystal's structure and ground state.", "In an intermetallic compound, boride, carbide or silicide of a transition metal, the gap in r²SCAN can be too wide as well as too narrow."], "structure": {"cell": {"a": 6.146}, "sites": [["Ru", "8c", 0.25, 0.25, 0.25], ["Hf", "4a", 0, 0, 0], ["Si", "4b", 0.5, 0.5, 0.5]], "relaxed_in": "r²SCAN", "starting_structure": "a calculated one from the Open Quantum Materials Database"}, "values": {"trapping_energy_eV": 0.0}, "ground_state": {"method": "r²SCAN", "program": "our DFT code", "energy_above_hull_meV_per_atom": 0, "magnetic_order": "none"}, "notes_on_the_results": {"notes": ["The supercell has 52 atoms, and its images lie 9.7 Å apart. In that cell, at one mean-value k-point, away from Γ, VASP relaxed one starting distortion with PBEsol, in which it never bound the electron, and then that one with r²SCAN. In r²SCAN, at that k-point, the undistorted cell's lowest empty orbital is 94% on Ru, counting only what lies within spheres about the atoms, which would miss much of it if it is s-like.", "No self-trapped electron was found. From the likeliest starting structure it spread too far to count as localised in both functionals, even when the forces that it exerts on the atoms were artificially increased. So the trapping energy is given as 0. A large polaron, wider than the cell, isn't ruled out."]}, "run_times": {"this_property": ["Our DFT code, r²SCAN single point (4 atoms, 6×6×6 k-mesh): 5 s on 4 vCPUs (Intel Xeon).", "Our DFT code, r²SCAN DFPT Γ-point phonons, permittivity and Born charges with their ground state (4 atoms, 9×9×9 k-mesh, 14×14×14 k-mesh for the density and further k-points of its own for the field's response): 35 s on 4 vCPUs (AMD EPYC)."]}}